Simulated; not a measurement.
{"step": "Al(Me-amd)(C2H5)2* → Al(C2H5)2* + Me-amd*", "abbreviations": {"Me-amd": "N,N'-dimethylacetamidinate, C4H9N2"}, "face": "NiAl(100)", "about": "Part of a network of reactions for the thermal atomic layer deposition of NiAl on itself. The slab was cut from the crystal at rev-vdW-DF2's lattice (a = 2.881 Å), and is 8.6 Å thick, with its lowest 57% of atoms held and Al outermost. In rev-vdW-DF2 its surface energy is 26% above that of the lowest face that was tried, (110), at chemical potentials midway between those of the film's equilibria with its two neighbouring solids. In rev-vdW-DF2's tests of this slab with Cl, CO and an adatom, a finer k-mesh than the energies' moved an energy of adsorption by up to 0.02 eV (1.4%), a wider cell (where the site was the same) by 0.007 eV (0.4%), and more held layers by 0.03 eV (1.9%), where the percentages are of those energies' mean size.", "method": "Plane-wave PAW DFT in our DFT code. rev-vdW-DF2 made the structures and vibrations, from starts that learned potentials proposed, and r²SCAN+rVV10, optB88-vdW and RPBE are single points on those structures. optB88-vdW is close kin to rev-vdW-DF2, so their agreement shows little, and RPBE has no dispersion, so it binds large fragments too weakly. A star marks what is adsorbed. Each fragment is alone in its cell on a clean face, where a film that grows is crowded and rough. Energies are electronic, with no zero-point energy unless they say so. The slab is Al72Ni54, with its lowest 72 atoms held, in a cell of 1.49 nm² by 27.5 Å, with a dipole correction. Its k-mesh is 2×2 shifted for structures and 3×3 shifted for energies, which are extrapolated from a Gaussian smearing of 0.2 eV. Each energy had a search for lower electronic states. rev-vdW-DF2's also tested for a magnet, and the other methods have spin only where it found one. Wavenumbers are with the slab held still, so by the reduced mass the stretch of a bond to one of its atoms is too low, by up to about half where that atom is much the lighter. Reactants and products are each at their lowest found, and apart, from runs that aren't among those timed here. Free molecules and solids were relaxed in rev-vdW-DF2 too, in cells and meshes of their own, and each method has one cutoff for them and the slab. Atoms count as bonded within 1.22 times the sum of their covalent radii plus 0.1 Å, and hollows of different stacking aren't told apart.", "search": "The learned potential PET-MAD began 32 scans, and refined the lowest, which it also tried at 24 other places. Another learned potential climbed from 32 copies of the lowest tops. A second search began from a low pose of Al(Me-amd)(C2H5)2* that DFT had relaxed, and DFT also tried pulling that apart. DFT tried 3 of the lowest paths, and a lower one may exist. Moves between sites and conformers are taken to be faster than the step. One calculator jumped between all these structures, which is the likely cause of any warning on its trajectory's energy.", "known_errors": ["Against 15 barriers of small molecules on Ru, Rh, Ir and NiAl, derived from measurements (three are those of functionals that match molecular beams, one of them RPBE), the mean absolute error was 0.41 eV (46% of the mean size) in rev-vdW-DF2, 0.50 (55%) in r²SCAN+rVV10, 0.35 (39%) in optB88-vdW and 0.16 (18%) in RPBE. On average rev-vdW-DF2 put the 7 from the gas 0.56 eV (77%) too low, the 5 splittings on the surface 0.29 eV (31%) too low and the 3 recombinations 0.28 eV (22%) too high. In rev-vdW-DF2, 29 differences between them of over 0.2 eV (0.87 on average) were 58% off, and 86% had the right sign. So rev-vdW-DF2 missed our pass mark (0.2 eV and 25%, with differences under 50% off and 85% right in sign). RPBE met it. Trends between faces are barely tested. No measured case had a halogen, a precursor or a large ligand, or was on Mo or a silicide.", "In all 26 whole reactions that were checked against tabulated enthalpies (of metal halides, carbonyls and RuO₄), all four methods put the way from the gaseous precursor to the film too far uphill, by a mean 1.6 to 1.9 eV a molecule (47% to 57% of the mean size). Their spread doesn't show this error, and how it's shared among the steps is unknown.", "A random 162 steps were searched again on PET-MAD alone, about three times as hard and from another seed. In rev-vdW-DF2 its top was over 0.1 eV lower (about 14% of a typical barrier) in 24, and that much higher in 11. Only 10 of the lower ones were converged saddles that lead to the products, and those were at most 0.5 eV lower.", "As a test of the program alone, VASP made r²SCAN+rVV10 single points on the same structures for 1099 steps of smaller fragments without spin. Its barriers differed from our DFT code's by a mean 0.004 eV (0.6% of their mean size), and by at most 0.03."], "outcome": "The top is a saddle that was converged on DFT's forces, with a negative curvature along its mode. DFT relaxations from its two sides gave the structures before and after it. Those could stop at 0.05 eV/Å, so either may be a shelf and no true minimum.", "top_above_the_reactants_eV": {"rev-vdW-DF2": 0.79, "r²SCAN+rVV10": 0.88, "optB88-vdW": 0.79, "RPBE": 0.6, "range": "0.28 eV, 37% of their mean size (0.09 eV without RPBE)"}, "top_above_the_free_molecule_eV": {"rev-vdW-DF2": -2.43, "r²SCAN+rVV10": -2.66, "optB88-vdW": -2.53, "RPBE": -0.4, "range": "2.26 eV, 113% of their mean size (0.23 eV without RPBE)", "signs": "agree"}, "reaction_energy_eV": {"rev-vdW-DF2": 0.1, "r²SCAN+rVV10": 0.23, "optB88-vdW": 0.09, "RPBE": -0.3, "range": "0.53 eV, 294% of their mean size (0.14 eV without RPBE)", "signs": "differ, but only by RPBE's"}, "rates": {"about": "By transition-state theory, at kT/h over the highest in free energy of the top and the two sides, with no tunnelling, diffusion or count of equivalent paths. Where two fragments meet, a constant is per site, and is to be multiplied by both coverages. The adsorbate's atoms vibrate harmonically on a rigid slab, with imaginary modes and those under 50 cm⁻¹ raised to that, which understates the entropy of what is loosely bound.", "°C": [200, 300, 400], "forward": {"rev-vdW-DF2_zero_point_change_to_the_top_eV": -0.05, "rev-vdW-DF2_prefactor_over_the_top_at_300_°C_per_s": "2.5e+13", "log10_rate_constant_per_s": {"rev-vdW-DF2": [5.4, 6.9, 7.9], "r²SCAN+rVV10": [4.5, 6.1, 7.2], "optB88-vdW": [5.5, 6.9, 7.9], "RPBE": [7.4, 8.5, 9.3], "range": [2.9, 2.4, 2.1], "range_without_RPBE": [1.0, 0.8, 0.7]}}, "backward": {"rev-vdW-DF2_zero_point_change_to_the_top_eV": 0.0, "rev-vdW-DF2_prefactor_over_the_top_at_300_°C_per_s": "7.8e+11", "log10_rate_constant_per_s": {"rev-vdW-DF2": [4.5, 5.8, 6.7], "r²SCAN+rVV10": [5.0, 6.2, 7.0], "optB88-vdW": [4.5, 5.8, 6.7], "RPBE": [2.4, 4.0, 5.2], "range": [2.6, 2.2, 1.8], "range_without_RPBE": [0.5, 0.4, 0.3]}}, "from_the_gas": {"about": "Of an ideal gas that is trapped at every collision, and then either leaves or takes this step, on 15 sites a nm².", "collisions_per_site_and_s_at_10_Pa": [6200.0, 5600.0, 5200.0], "log10_chance_per_collision": {"rev-vdW-DF2": [0.0, 0.0, 0.0], "r²SCAN+rVV10": [0.0, 0.0, 0.0], "optB88-vdW": [0.0, 0.0, 0.0], "RPBE": [-4.9, -5.6, -6.0], "range": [4.9, 5.6, 6.0], "range_without_RPBE": [0.0, 0.0, 0.0]}}}, "in_rev-vdW-DF2": {"apart": {"Al(Me-amd)(C2H5)2*": "Al to 3 Al; C to 1 Al (×2); N to 2 Al; N to 1 Al", "Al(C2H5)2*": "Al to 4 Al; C to 1 Al", "Me-amd*": "N to 2 Al (×2); C to 1 Al"}, "along_the_path": {"before": {"eV_against_the_top_on_the_structures_mesh": -0.79, "parting_Al1–N26_Å": 2.01, "bonded": "Al to 3 Al; C to 1 Al (×2); N to 2 Al; N to 1 Al"}, "top": {"eV_against_the_top_on_the_structures_mesh": 0.0, "parting_Al1–N26_Å": 3.3, "bonded": "Al to 2 Al; C to 1 Al (×2); N to 2 Al; N to 1 Al"}, "after": {"eV_against_the_top_on_the_structures_mesh": -0.48, "parting_Al1–N26_Å": 4.76, "bonded": "Al to 4 Al; C to 1 Al (×2); N to 2 Al; N to 1 Al"}}, "at_the_top": {"bonds_to_the_slab_Å": {"Al1–Al(s)": [2.48, 2.85], "C9–Al(s)": [2.25], "N20–Al(s)": [1.98, 2.04], "C21–Al(s)": [2.12], "N26–Al(s)": [1.88]}, "own_bonds_Å": {"Al1–C2": 1.98, "C2–C5": 1.53, "Al1–C9": 2.15, "C9–C12": 1.54, "C16–N20": 1.49, "N20–C21": 1.58, "C21–C22": 1.53, "C21–N26": 1.46, "N26–C27": 1.47}, "bader_charge_e": -2.96, "bader_charges_e": {"Al1": 0.94, "C2": -0.66, "C5": 0.04, "C9": -0.88, "C12": 0.01, "C16": 0.29, "N20": -1.48, "C21": -0.02, "C22": 0.02, "N26": -1.35, "C27": 0.32}, "work_function_eV": {"clean": 4.24, "with_it": 3.69}, "largest_move_of_a_slab_atom_Å": 0.22, "wavenumbers_cm-1": "92i 59 63 69 96 115 123 133 146 158 168 170 183 215 218 223 232 245 260 265 289 294 328 342 356 369 389 499 509 541 572 579 602 686 808 867 896 933 937 968 979 989 1001 1022 1054 1080 1092 1102 1123 1162 1164 1169 1187 1211 1343 1359 1362 1373 1383 1393 1394 1418 1423 1426 1428 1438 1442 1446 1448 1456 1459 2827 2837 2875 2908 2908 2909 2915 2927 2929 2940 2964 2966 2968 2971 2976 2981 2993 2995 3021", "structure_Å": "Al1 0.00 0.00 2.20; C2 0.37 -0.51 4.08; H3 1.40 -0.92 4.05; H4 -0.27 -1.37 4.33; C5 0.27 0.57 5.17; H6 0.57 0.18 6.16; H7 0.92 1.43 4.96; H8 -0.75 0.95 5.28; C9 -1.41 1.61 2.34; H10 -0.63 1.94 3.05; H11 -1.70 2.61 1.93; C12 -2.61 1.04 3.12; H13 -2.90 1.71 3.95; H14 -2.41 0.05 3.54; H15 -3.48 0.93 2.46; C16 4.04 5.04 2.64; H17 3.39 5.75 3.17; H18 4.94 5.58 2.32; H19 4.35 4.25 3.35; N20 3.37 4.46 1.44; C21 2.11 3.56 1.73; C22 1.41 4.09 2.98; H23 1.99 3.98 3.91; H24 1.16 5.15 2.86; H25 0.46 3.56 3.13; N26 2.48 2.14 1.79; C27 3.34 1.69 2.88; H28 3.39 0.59 2.87; H29 4.39 2.06 2.80; H30 2.95 2.00 3.87; Al(s) -1.22 1.50 0.10; Al(s) 0.80 -0.52 -0.09; Al(s) 4.62 3.69 0.02; Al(s) 2.80 5.66 -0.03; Al(s) 0.85 3.65 0.03; Al(s) 2.72 1.55 0.02"}}, "notes": ["Whatever has over nine atoms other than H is in a wider cell than the rest. Each energy is taken against its own cell's clean slab.", "No barrier was sought between the gas and its adsorbed state."], "doubts": ["Some of these results are doubtful; see the notes after them."], "notes_on_the_results": {"doubts": ["Al(Me-amd)(C2H5)2* is 0.41 eV higher in rev-vdW-DF2 in the lowest pose found with no bond past the usual limit."]}, "run_times": ["a search for a fragment's poses with the learned potential PET-MAD (156 atoms): 1,590 s on 16 vCPUs (AMD EPYC).", "a search for a step's saddles with the learned potential PET-MAD, 2 runs (156 atoms): 3,874 to 3,944 s each on 16 vCPUs (Intel Xeon).", "rev-vdW-DF2 search for a saddle and its ends in our DFT code, with the learned potential PET-MAD choosing the steps, 3 runs (156 atoms): 709 to 2,492 s each on 16 vCPUs (AMD EPYC).", "rev-vdW-DF2 relaxation of a slab in our DFT code (126 atoms): 69 s on 16 vCPUs (Intel Xeon).", "rev-vdW-DF2 single point on a slab in our DFT code, with a search for lower electronic states, 3 runs (126 to 156 atoms): 41 to 721 s each on 16 vCPUs (AMD EPYC).", "r²SCAN+rVV10 single point on a slab in our DFT code, with a search for lower electronic states, 2 runs (126 to 156 atoms): 311 to 442 s each on 16 vCPUs (Intel Xeon).", "optB88-vdW single point on a slab in our DFT code, with a search for lower electronic states, 2 runs (126 to 156 atoms): 93 to 259 s each on 16 vCPUs (AMD EPYC, Intel Xeon).", "RPBE single point on a slab in our DFT code, with a search for lower electronic states, 2 runs (126 to 156 atoms): 104 to 196 s each on 16 vCPUs (AMD EPYC, Intel Xeon).", "searches for saddles and their ends with a learned potential, and not DFT (156 atoms): 13 s on one shared H100.", "rev-vdW-DF2 force constants of an adsorbate by finite differences in our DFT code, 5 runs (156 atoms): 928 to 1,810 s each on 16 vCPUs (AMD EPYC, Intel Xeon)."]}